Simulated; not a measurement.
{"reaction": "ZrFCl3 → ZrFCl2 + Cl", "what": "Loss of Cl from trichlorofluorozirconium as a radical, in the gas", "about": "Each species is calculated as one uncharged molecule in vacuum, in its lowest form found, whatever its form in a real solid, liquid or vapour. Molecules are chosen to fill series, and some have never been made.", "series": ["Loss of Cl from MFCl3 as a radical, in the gas", "Loss of X from ZrFX3 as a radical, in the gas", "Loss of Cl from ZrCl3Z as a radical, in the gas", "Loss of Cl from ZrClₙF₄₋ₙ as a radical, in the gas"], "method": {"program": "The DFT code, in Gaussian basis sets, with all electrons and scalar relativity (X2C).", "structures": "Shapes, conformers and spins were searched with the learned potential OrbMol-v2. The lowest few of each spin were then relaxed in PBE0-D3(BJ), which also gave the harmonic vibrations. That used x2c-TZVPPall on C and H, and the energies' basis on other atoms.", "energies": "Single points on those structures, each with a search for lower electronic states, in x2c-TZVPPall (quadruple zeta from K on) with added diffuse functions, and with no counterpoise correction. Open shells are unrestricted, and so is a singlet where that lowers it. Each species has the spin that is lowest in ωB97M-V, which is the main method. ωB97M(2) is a double hybrid. Its second-order term can fail badly for a partly filled d shell, above all in the first row.", "CCSD(T)": "On restricted Hartree–Fock orbitals, in x2c-TZVPPall, plus MP2's change on going to x2c-QZVPPall with added diffuse functions. Hf to Hg instead have cc-pwCVTZ-PP and cc-pwCVQZ-PP, with core potentials. The valence is correlated, with any shells just under it, and the rest is frozen. It isn't extrapolated to a complete basis.", "thermal_terms": "An ideal gas at 1 bar, of rigid rotors with PBE0-D3(BJ)'s unscaled harmonic vibrations. The entropy of modes under about 100 cm⁻¹ is damped by Grimme's formula. Only one conformer counts, so entropies and free energies of floppy molecules are rough. All the methods share these terms, and the spin–orbit shift.", "charges_and_bond_orders": "Intrinsic charges and spin populations come from the DFT code's own form of intrinsic atomic orbitals, and bond orders are Wiberg–Mayer indices in similar orbitals.", "spin_orbit_coupling": "Its shift is that of self-consistent two-component PBE0, in a triple-zeta basis with spin–orbit core potentials on heavy atoms. A light degenerate radical has its first-order lowering instead, and a free F, Cl or Br atom has its hydride's shift plus that lowering (an atom's from the DFT code's built-in PBE atom)."}, "check_against_measurements": "This reaction counts as unchecked, as the check had too few cases like it. On 30 measured transition metals' bond enthalpies (nearly all to F, Cl or methyl, and none of them to Zr or Hf), ωB97M-V is off by a mean of 18 kJ/mol (4.8%), and passes the marks that were set beforehand.", "check_of_the_search": "Of 139 random reactions that were searched again, with 2.5 times the effort and other random starts, 0 of 263 species and 2 of 32 saddles came out over 4 kJ/mol lower. The largest fall in a barrier was 41 kJ/mol (13%). The reaction enthalpies moved by a mean of 0.1 kJ/mol (0.04%). That leaves out 1 whose repeat hadn't ended.", "products_less_reactants": {"enthalpy_at_298_K_kJ_per_mol": {"ωB97M-V": 479.0, "PBE0-D3(BJ)": 477.7, "r²SCAN-D4": 485.8, "ωB97M(2)": 477.7, "CCSD(T)": 474.7}, "agreement": "The 5 values agree on its sign. They span 11 kJ/mol, or 2% of ωB97M-V's.", "its_parts_kJ_per_mol": {"ωB97M-V electronic energy": 485.1, "spin–orbit shift": -3.8, "PBE0-D3(BJ) zero-point energy": -4.6, "heating to 298 K": 2.3}, "PBE0-D3(BJ)_entropy_at_298_K_J_per_mol_K": 141, "ωB97M-V_Gibbs_energy_at_1_bar_kJ_per_mol": {"298 K": 437, "500 K": 408, "700 K": 380}, "D3(BJ)_dispersion's_part_of_PBE0's_value_kJ_per_mol": 6.7}, "the_broken_bond_in_PBE0-D3(BJ)": {"ligand": "Cl", "distances_Å": {"Zr–Cl": 2.324}, "bond_order": 1.04, "relaxed_force_constant_N_per_m": 247, "ligand's_intrinsic_charge_e": -0.34, "ligand's_Bader_charge_e": -0.6, "electronic_energy_to_part_the_unrelaxed_fragments_kJ_per_mol": 507, "their_relaxation_afterwards_kJ_per_mol": {"the rest": -24, "the ligand": 0}}, "ceilings_on_the_rate": {"method": "A rough ceiling, as no path was searched: the equilibrium constant, times the rate at which the two products would rejoin if every collision of hard spheres 5 Å across did so, and at most kT/h. A barrier to rejoining, a change of spin or the need to line up makes the real rate lower, perhaps by powers of ten. It's the forward rate alone, in the high-pressure limit, so a small molecule at a reactor's pressure can be far slower, and a surface far faster. The rates aren't checked against measurements, and an error of 10 kJ/mol changes one 8-fold at 300 °C. The methods share their entropies, whose error can be tenfold too, and isn't in the spread.", "200 °C": {"log10_of_the_rate_per_s": {"ωB97M-V": -35.6, "PBE0-D3(BJ)": -35.5, "r²SCAN-D4": -36.4, "ωB97M(2)": -35.5, "CCSD(T)": -35.2}, "spread_across_methods_in_powers_of_ten": 1.2, "in_ωB97M-V": {"set_by": "the products' parting", "ΔH_kJ_per_mol": 479, "log10_of_the_prefactor_of_exp(−ΔH/RT)_per_s": 17.2}}, "300 °C": {"log10_of_the_rate_per_s": {"ωB97M-V": -26.5, "PBE0-D3(BJ)": -26.3, "r²SCAN-D4": -27.1, "ωB97M(2)": -26.4, "CCSD(T)": -26.1}, "spread_across_methods_in_powers_of_ten": 1.0, "in_ωB97M-V": {"set_by": "the products' parting", "ΔH_kJ_per_mol": 479, "log10_of_the_prefactor_of_exp(−ΔH/RT)_per_s": 17.2}}, "400 °C": {"log10_of_the_rate_per_s": {"ωB97M-V": -20.0, "PBE0-D3(BJ)": -19.9, "r²SCAN-D4": -20.5, "ωB97M(2)": -19.9, "CCSD(T)": -19.7}, "spread_across_methods_in_powers_of_ten": 0.9, "in_ωB97M-V": {"set_by": "the products' parting", "ΔH_kJ_per_mol": 479, "log10_of_the_prefactor_of_exp(−ΔH/RT)_per_s": 17.1}}}, "species": [{"species": "ZrFCl3", "name": "trichlorofluorozirconium", "formula": "Cl3FZr", "spin": "singlet", "starts_relaxed": {"by the learned potential": 16, "by DFT, until clearly higher": 3}, "in_PBE0-D3(BJ)": {"bonds_to_the_centre": [{"ligand": "F", "count": 1, "distances_Å": {"Zr–F": 1.873}, "bond_order": 0.9, "relaxed_force_constant_N_per_m": 425, "ligand's_intrinsic_charge_e": -0.45}, {"ligand": "Cl", "count": 3, "distances_Å": {"Zr–Cl": 2.323}, "bond_order": 1.04, "relaxed_force_constant_N_per_m": 248, "ligand's_intrinsic_charge_e": -0.34}], "angles_degrees": {"Cl–Zr–Cl": [110], "Cl–Zr–F": [109]}, "centre's_charge_e": {"intrinsic": 1.46, "Bader": 2.48}, "dipole_moment_D": 0.0, "highest_filled_level_eV": -9.69, "orbital_gap_eV": 7.22, "zero_point_energy_kJ_per_mol": 15.1, "entropy_at_298_K_J_per_mol_K": 365, "strongest_harmonic_infrared_bands_[cm⁻¹,km/mol]": [[107, 5], [144, 10], [389, 13], [427, 261], [688, 147]], "atoms_Å": "Zr 0.000 0.000 0.000; F 0.447 -1.816 0.102; Cl 0.100 0.685 -2.217; Cl 1.509 1.228 1.271; Cl -2.152 0.305 0.821"}}, {"species": "ZrFCl2", "name": "dichlorofluorozirconium", "formula": "Cl2FZr", "spin": "doublet", "⟨S²⟩_in_ωB97M-V": 0.751, "starts_relaxed": {"by the learned potential": 16, "by DFT, until clearly higher": 5}, "in_PBE0-D3(BJ)": {"bonds_to_the_centre": [{"ligand": "F", "count": 1, "distances_Å": {"Zr–F": 1.885}, "bond_order": 0.89, "relaxed_force_constant_N_per_m": 401, "ligand's_intrinsic_charge_e": -0.47}, {"ligand": "Cl", "count": 2, "distances_Å": {"Zr–Cl": 2.336}, "bond_order": 1.01, "relaxed_force_constant_N_per_m": 232, "ligand's_intrinsic_charge_e": -0.38}], "angles_degrees": {"Cl–Zr–Cl": [121], "Cl–Zr–F": [119]}, "centre's_charge_e": {"intrinsic": 1.24, "Bader": 2.01}, "centre's_intrinsic_spin_population": 1.04, "dipole_moment_D": 0.24, "highest_filled_level_eV": -6.16, "orbital_gap_eV": 3.61, "zero_point_energy_kJ_per_mol": 10.5, "entropy_at_298_K_J_per_mol_K": 341, "strongest_harmonic_infrared_bands_[cm⁻¹,km/mol]": [[135, 3], [375, 20], [424, 134], [670, 157]], "atoms_Å": "Zr 0.000 0.000 0.000; F -0.447 -0.084 -1.830; Cl 1.697 1.446 0.698; Cl -1.153 -1.345 1.523"}}, {"species": "Cl", "name": "chlorine atom", "formula": "Cl", "smiles": "[Cl]", "spin": "doublet", "⟨S²⟩_in_ωB97M-V": 0.752}], "run_times": ["search over shapes, conformers and spins, with the learned potential OrbMol-v2, 2 runs (4 to 5 atoms): 17 to 19 s each on 4 vCPUs (AMD EPYC).", "PBE0-D3(BJ) relaxations and vibrations, in the DFT code, 3 runs (1 to 5 atoms): 5 to 701 s each on 4 vCPUs (AMD EPYC, Intel Xeon).", "single points in four functionals, with PBE0's charges and bond orders, in the DFT code, 3 runs (1 to 5 atoms): 7 to 114 s each on 4 vCPUs (AMD EPYC, Intel Xeon).", "PBE0 single points without and with spin–orbit coupling, in the DFT code, 3 runs (2 to 5 atoms): 3 to 46 s each on 4 vCPUs (AMD EPYC).", "CCSD(T) in a triple-zeta basis, and MP2 in a quadruple-zeta one, in the DFT code, 2 runs (4 to 5 atoms): 23 to 93 s each on 8 vCPUs (AMD EPYC).", "CCSD(T) in a triple-zeta basis, and MP2 in a quadruple-zeta one, in the DFT code (1 atoms): 4 s on 4 vCPUs (AMD EPYC).", "PBE0-D3(BJ) single points of the two unrelaxed fragments, in the DFT code (4 atoms): 14 s on 4 vCPUs (AMD EPYC)."]}